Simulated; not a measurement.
{"formula": "Y4CCl6", "space_group": "Pbam", "property": "band gap", "method": {"name": "HSE06, without phonons or spin–orbit coupling", "program": "dft", "known_error": "In our tests HSE06 closed several narrow gaps, of up to 0.3 eV, and an optical one of 0.75 eV. A zero can also be false where the real crystal has a lower symmetry."}, "notes": ["The calculation keeps the crystal's symmetry, so it could miss a gap that needs orbitals or charges to order, or atoms to pair."], "structure": {"cell": {"a": 12.227, "b": 12.825, "c": 3.749}, "sites": [["Y", "4g", 0.1212, 0.1515, 0], ["Y", "4h", 0.1083, 0.9212, 0.5], ["C", "2a", 0, 0, 0], ["Cl", "4g", 0.2432, 0.826, 0], ["Cl", "4h", 0.0087, 0.2604, 0.5], ["Cl", "4h", 0.2389, 0.5769, 0.5]], "relaxed_in": "r²SCAN+rVV10", "starting_structure": "a guess, made by putting other elements into another crystal's structure, and relaxing or resizing it with learned potentials"}, "values": {"band_gap_eV": 0.0}, "ground_state": {"method": "r²SCAN+rVV10", "program": "dft", "energy_above_hull_meV_per_atom": 0, "band_gap_eV": 0.0, "magnetic_order": "none"}, "run_times": {"this_property": ["HSE06 single point with band energies (22 atoms, 32 k-points, bands at 8 k-points): 49 s on 32 vCPUs (AMD EPYC)."]}}